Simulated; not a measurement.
{"formula": "YbIn3", "space_group": "Pm-3m", "property": "relaxed structure and ground state", "method": {"name": "r²SCAN0", "program": "dft", "in_general": "The crystal is relaxed with density functional theory in a plane-wave PAW code, using r²SCAN0, a hybrid of r²SCAN with a quarter of exact exchange, with spin. DFT starts from a learned potential's guess (PET-MAD or PET-OMat) where that lies near the starting structure, and from the starting structure too where the guess goes far. A few collinear magnetic orders are tried wherever a moment survives, and the relaxation keeps the starting symmetry unless such an order lowers it. All this is at 0 K, for perfectly ordered crystals, without zero-point energy, spin–orbit coupling, a Hubbard U or long-range dispersion forces. Here r²SCAN relaxes each crystal first and searches its magnetic orders. r²SCAN0 then relaxes it again on a coarser k-mesh, and its energy is corrected to the usual mesh by the change that r²SCAN shows between the two. In HSE06, where we tested it, that leaves an error of about 2 meV per atom in an insulator, and up to 20 in a metal. Where both functionals give a crystal no moments and a gap of over 0.15 eV, and r²SCAN shows that the coarser mesh displaces its structure, that is corrected in the same way."}, "notes": ["Yb's 4f electrons are in the valence. Functionals often place such levels poorly, and we haven't tested r²SCAN0 on them.", "r²SCAN0 began from r²SCAN's result, and ran on a coarser k-mesh. Its energy is corrected to the usual mesh by the change that r²SCAN shows between the two, which in a metal leaves it uncertain by 5 to 20 meV per atom."], "values": {"volume_Å3_per_atom": 24.78, "density_g_per_cm3": 8.67, "formation_energy_eV_per_atom": -0.461, "band_gap_eV": 0.0, "magnetic_order": "none"}, "structure": {"cell": {"a": 4.628}, "sites": [["Yb", "1a", 0, 0, 0], ["In", "3c", 0, 0.5, 0.5]], "relaxed_in": "r²SCAN0", "starting_structure": "a measured one from the Crystallography Open Database", "before_relaxation": {"space_group": "Pm-3m", "cell": {"a": 4.611}, "sites": [["Yb", "1a", 0, 0, 0], ["In", "3c", 0, 0.5, 0.5]]}}, "measured": ["Measured at an unlisted temperature: a = 4.611 Å (Buschow et al., Journal of Chemical Physics 50, 137, 1969; COD 1537967). The relaxed volume is 1.1% larger."], "notes_on_the_results": {"notes": ["Relaxed YbIn₃: space group Pm-3m, 4 atoms in the primitive cell, 24.78 Å³ per atom, 8.67 g/cm³", "Neighbours: Yb has 12 In at 3.27 Å [cuboctahedron]. In has 4 Yb at 3.27 Å and 8 In at 3.27 Å [cuboctahedron].", "Formation energy: −0.461 eV per atom, from fcc Yb (space group Fm-3m) and tetragonal In (space group I4/mmm).", "Magnetism: no moments. No lower state with moments came from a search in r²SCAN.", "r²SCAN had relaxed the crystal to 24.42 Å³ per atom.", "Band gap (r²SCAN0): none, so it is a metal."]}, "run_times": {"this_calculation": ["r²SCAN single point, 10 runs: from 4 s (4 atoms, 500 k-points, light settings) to 75 s (8 atoms, 250 k-points, spin-polarised, light settings) on 4 vCPUs, summing to 3.2 min.", "r²SCAN relaxation, 2 runs (4 atoms): 22 s (500 k-points, 5 steps) and 38 s (2,000 k-points, 4 steps) on 4 vCPUs (AMD EPYC).", "r²SCAN0 relaxation (4 atoms, 256 k-points, 4 steps): 1.9 min on 16 vCPUs (Intel Xeon).", "Together these used 47 vCPU-minutes."]}}